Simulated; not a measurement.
{"formula": "Y2ScN3", "space_group": "Immm", "property": "elastic stiffness", "method": {"name": "r²SCAN, from the stresses under strains of about 1% with the atoms relaxed, at 0 K", "program": "dft", "known_error": "In our tests of r²SCAN on semiconductors and insulators without moments, the bulk modulus was typically 6% from the measured one (167 crystals), and the shear modulus 4%, mostly too high (57)."}, "notes": ["The constants are the independent ones, in Voigt's notation, with x along a and y in the plane of a and b.", "The first three moduli are a polycrystal's, as Hill's means of Reuss's and Voigt's bounds, and they give the sound speeds and the Debye temperature. The hydrostatic bulk modulus is a single crystal's, in the limit of zero pressure. The minimum conductivity is Cahill's estimate of what vibrations alone would carry in the same solid fully disordered, at high temperature, and isn't the crystal's.", "An elastically stable crystal can still have unstable vibrations."], "caution": "The crystal's structure or ground state is in some doubt; see the notes after the results.", "values": {"bulk_modulus_GPa": 180, "shear_modulus_GPa": 135, "young_modulus_GPa": 324, "poisson_ratio": 0.2, "elastically_stable": true, "elastic_constants_GPa": {"C11": 365, "C12": 92.3, "C13": 82.0, "C22": 349, "C23": 94.4, "C33": 366, "C44": 139, "C55": 126, "C66": 141}, "density_g_per_cm3": 5.39, "hydrostatic_bulk_modulus_GPa": 180, "bulk_modulus_bounds_GPa": [180, 180], "shear_modulus_bounds_GPa": [135, 135], "universal_anisotropy_index": 0.01, "bulk_over_shear_modulus": 1.33, "young_moduli_along_x_y_z_GPa": [331, 311, 331], "linear_compressibilities_along_x_y_z_per_TPa": [1.85, 1.88, 1.83], "longitudinal_sound_speed_km_per_s": 8.17, "transverse_sound_speed_km_per_s": 5.01, "mean_sound_speed_km_per_s": 5.53, "debye_temperature_K": 689, "minimum_lattice_thermal_conductivity_W_per_m_K": 1.8}, "structure": {"cell": {"a": 3.366, "b": 4.789, "c": 10.121}, "sites": [["Y", "4i", 0, 0, 0.3346], ["Sc", "2a", 0, 0, 0], ["N", "2d", 0.5, 0, 0.5], ["N", "4j", 0.5, 0, 0.1577]], "relaxed_in": "r²SCAN", "starting_structure": "a calculated one from the Alexandria database"}, "ground_state": {"method": "r²SCAN", "program": "dft", "energy_above_hull_meV_per_atom": 59, "magnetic_order": "none"}, "notes_on_the_results": {"notes": ["The remaining notes are on the crystal's structure and ground state.", "In r²SCAN, a gap as narrow as this crystal's is often half the real one, or less."]}, "run_times": {"this_property": ["r²SCAN relaxation in a fixed cell for the elastic constants, 6 runs (6 atoms, 20×20×20 k-mesh): from 1.8 min (4 steps) to 3.6 min (5 steps) on 16 vCPUs (AMD EPYC), summing to 14 min."]}}